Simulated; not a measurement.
{"formula": "BaZn2(AsO4)2", "space_group": "P2_1/c", "property": "point defect", "of": {"defect": "O vacancy", "site": ["O", "4e", 0.4383, 0.6381, 0.6206]}, "method": {"name": "DD-RSH-CAM supercell at one k-point, with the atoms held where r²SCAN left them after a search in PBEsol, and corrected for its size", "program": "VASP 6.6.1, with our DFT code for the band gap and the permittivities, and pydefect 0.10.1 for the correction", "known_error": "Seven anion vacancies' levels were 0.2 eV from measured ones on average."}, "notes": ["Only the nearest neighbours are listed, so longer bonds may be left out.", "In our tests on nine oxides of Zn, Cd or main-group metals, DD-RSH-CAM's gap was always wider than the measured one, by 0.7 eV on average. So this gap may be too wide, and levels may lie nearer one edge or both than is given.", "The remaining notes are on the crystal's structure and ground state.", "The gap in r²SCAN is typically 20 to 30% too narrow, by our tests."], "caution": "Some of these results are doubtful; see the notes after them.", "structure": {"cell": {"a": 8.831, "b": 10.027, "c": 9.405, "beta": 91.41}, "sites": [["Ba", "4e", 0.2491, 0.0855, 0.1097], ["Zn", "4e", 0.0804, 0.6857, 0.0568], ["Zn", "4e", 0.4291, 0.0758, 0.7194], ["As", "4e", 0.0598, 0.0861, 0.7431], ["As", "4e", 0.4476, 0.7007, 0.067], ["O", "4e", 0.0093, 0.0638, 0.3076], ["O", "4e", 0.06, 0.1958, 0.6081], ["O", "4e", 0.0547, 0.6308, 0.6226], ["O", "4e", 0.2364, 0.08, 0.8174], ["O", "4e", 0.282, 0.6424, 0.0018], ["O", "4e", 0.4195, 0.1942, 0.5594], ["O", "4e", 0.4383, 0.6381, 0.6206], ["O", "4e", 0.4903, 0.1032, 0.2959]], "relaxed_in": "r²SCAN", "starting_structure": "a measured one from the Crystallography Open Database"}, "values": {"host_band_gap_eV": 7.85, "stable_charges": [2, 0], "further_charges_may_be_stable": true, "transition_levels": [{"charges": "+2/0", "above_valence_band_eV": 3.95, "below_conduction_band_eV": 3.9}]}, "ground_state": {"method": "r²SCAN", "program": "our DFT code", "energy_above_hull_meV_per_atom": 0, "magnetic_order": "none"}, "notes_on_the_results": {"notes": ["Charges from +2 to 0 were calculated, in a supercell of 104 atoms whose images lie 12.7 Å apart. There, at one mean-value k-point, away from Γ, VASP relaxed ten defect structures with PBEsol, and then, with r²SCAN, the best at each charge that the defect held. A relaxation stops, often at its first step in the second functional, once it is predicted to gain under 4 meV more in the first or 8 meV in the second, and that gain is counted. One that runs out of steps may have up to 50 meV left. The size correction (after Kumagai and Oba) uses a static permittivity of 7.2 to 7.5 by axis. Of three sites it is on the one that is lowest at a charge of +2, by 0.34 and 0.92 eV in PBEsol. Its other charges were started only there, and on another site its levels may differ. Of the eight sites that O has, only three were calculated.", "VASP then ran DD-RSH-CAM on three of the defect's structures and on the perfect cell, with the atoms held. Those are the states that were stable in r²SCAN or might become so, and the hybrid hasn't tested any other charge. The valence-band top is the perfect cell's highest level, moved by r²SCAN's step from its k-point to the true top, and the gap of 7.9 eV is DD-RSH-CAM's by our DFT code. DD-RSH-CAM's share of exact exchange falls from 100% at short range to 35% at long range, which is the inverse of the crystal's electronic permittivity, and is half way between at 0.4 Å.", "As the Fermi level rises through the gap, the defect's charge goes from +2 to 0. (+2/0) lies 3.95 eV above the valence-band top and 3.90 eV below the conduction-band bottom. It takes more than one electron at once (negative U), and there the charge +1 lies 0.17 eV higher. No negative state was found to be stable in the gap.", "Counting from the valence-band top, the study from r²SCAN's energies, in HSE06's gap of 5.2 eV, has (+2/0) at 2.00 eV. That puts (+2/0) 3.20 eV below HSE06's conduction-band bottom.", "At a charge of +2, one As atom nearby moves 1.2 Å away from the site, and then has 4 O at 1.65 to 1.89 Å. At a charge of 0, its nearest As (at first 1.70 Å away) moves about 0.3 Å inwards, and its nearest Zn (at first 1.98 Å away) moves about 0.15 Å inwards.", "At a charge of +1, DD-RSH-CAM leaves a force of 2.0 eV/Å, net of any in the perfect cell, on an atom of a localised state that misses being stable by 0.17 eV, so that state might gain up to some tenths of an eV by relaxing.", "No run was made at a negative charge, since the search stops where PBEsol shows no level of the defect's own for more electrons, so such a state isn't ruled out."]}, "run_times": {"this_property": ["Our DFT code, r²SCAN DFPT permittivity and Born charges with their ground state (52 atoms, 16 k-points, further k-points of its own for the field's response): 74 s on 16 vCPUs (AMD EPYC).", "Our DFT code, RPA@r²SCAN dielectric matrix at one q-point with its ground state (52 atoms, 1 k-point, 3,473 empty bands, 100 eV screening cutoff): 4.2 min on 16 vCPUs (AMD EPYC).", "Our DFT code, DD-RSH-CAM single point (52 atoms, 8 k-points): 5.3 min on 32 vCPUs (AMD EPYC).", "Our DFT code, r²SCAN single point (52 atoms, 16 k-points): 13 s on 16 vCPUs (AMD EPYC).", "Our DFT code, HSE06 single point (52 atoms, 8 k-points): 4.2 min on 32 vCPUs (AMD EPYC).", "Our DFT code, r²SCAN single point with band energies (52 atoms, 24 k-points, bands at 4 k-points): 19 s on 16 vCPUs (AMD EPYC).", "Our DFT code, r²SCAN DFPT Γ-point phonons, permittivity and Born charges with their ground state (52 atoms, 16 k-points, further k-points of its own for the field's response): 4.8 min on 16 vCPUs (AMD EPYC).", "pydefect, finite-size charge corrections, 10 runs: 2 to 3 s each on 4 vCPUs, summing to 24 s.", "Its runs, timed or not, include those on the perfect crystal, and the semilocal search for the defect's structures."]}}